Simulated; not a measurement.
{"formula": "VMoPt2", "space_group": "P4/mmm", "property": "magnetic ground state among collinear orders", "method": {"name": "r²SCAN", "program": "dft", "known_error": "On metals of V to Ni other than oxides and halides in our tests, it told rightly whether a magnet has a net moment or is an antiferromagnet in 82 of 96, made strong magnets' net moments 14% too large on average, and gave moments to 13 of 22 that have no magnetic order. Its competing phases and elements may have used any of our builds. Put on one zero, their energies agreed within 0.13 meV per atom in nine of ten, but about one magnetic run in fifty ended in another state."}, "notes": ["The moments are spins alone, and a site's is that within a sphere whose radius is about 0.4 of its atom's shortest bond.", "The values with spin–orbit coupling rest on a further run, with no atom moved and the spins started along c. All the others leave it out.", "Moments that are too large can reverse the polarisation's sign, as they do in iron.", "In our tests r²SCAN made most magnetic metals' net moments too large, a few by over half. A weak moment can be several times too large, and even a large one may not be real."], "caution": "Some of these results are doubtful; see the notes after them.", "values": {"magnetic_order": "ferrimagnetic", "kind_of_order_is_decided_in_this_method": true, "net_moment_μB_per_formula_unit": 0.43, "magnetisation_T": 0.084, "site_moments_μB": {"V": 1.13, "Mo": -0.62, "Pt": -0.05}, "spin_polarisation_at_fermi_level_percent": -5, "with_spin_orbit": {"sizes_of_spin_moments_μB": {"V": 1.1, "Mo": 0.59}, "net_spin_moment_μB_per_formula_unit": 0.43}, "without_it_on_the_same_k_points": {"sizes_of_spin_moments_μB": {"V": 1.12, "Mo": 0.62}, "net_spin_moment_μB_per_formula_unit": 0.42}, "list_of_orders": [{"order": "the ground state's order (spins opposed in all of the Mo–V pairs at 2.70 Å, none of the V–V pairs at 3.82 Å and none at 4.03 Å)", "energy_meV_per_magnetic_atom": 0}, {"order": "spins opposed in all of the Mo–V pairs at 2.70 Å, none of the V–V pairs at 3.82 Å and all at 4.03 Å (0.5 μB on Mo)", "energy_meV_per_magnetic_atom": 4.2}, {"order": "spins opposed in all of the V–V pairs at 3.82 Å and all at 4.03 Å (0.9 μB on V and no moment on Mo)", "energy_meV_per_magnetic_atom": 10.7}]}, "structure": {"cell": {"a": 3.819, "c": 4.033}, "sites": [["V", "1a", 0, 0, 0], ["Mo", "1c", 0.5, 0.5, 0], ["Pt", "2e", 0, 0.5, 0.5]], "relaxed_in": "r²SCAN", "starting_structure": "a calculated one from the Alexandria database"}, "ground_state": {"method": "r²SCAN", "program": "dft", "energy_above_hull_meV_per_atom": 58}, "notes_on_the_results": {"notes": ["By their coarse meshes of k-points, the list's energies can be several meV off.", "The polarisation is averaged over about 0.1 eV, and is negative since it favours the minority spin.", "Spins are opposed in all of the Mo–V pairs at 2.70 Å and in none of the Mo–Mo pairs at 3.82 Å.", "This is the lowest state found from 11 collinear starts. The list's distances and energies, per V or Mo atom, are from rougher runs with fewer k-points, on the structure relaxed from parallel spins. Some spins of a parallel start turned over by themselves, so there is no relaxed parallel state to compare with. The list leaves out further states, from +11.5 up."]}}